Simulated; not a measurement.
{"formula": "La3Cu2Zn2Si4", "space_group": "Immm", "property": "orbital make-up of the electronic states", "method": {"name": "r²SCAN, with Löwdin's projections of the states", "program": "our DFT code", "known_error": "In our tests on 61 crystals, our DFT code and VASP agreed within 0.05 eV on a centre and 1 point on a share nine times in ten, but another choice of orbitals often changes a share by 10 to 60% of itself, and typically moves a centre by 0.1 eV, or by 0.3 for an early metal's d and 0.7 for a metal's p."}, "notes": ["Our DFT code projects the states on free atoms' orbitals, made orthogonal by Löwdin's method, and our own script averages over energy, so counts and shares are approximate.", "A shell's centre is the mean energy of the middle 80% of its filled states, over all its element's atoms, and its marks are the means around their 10% and 90% points. Its count includes its share of the bonds, so a formally empty shell has one too.", "In our tests against measurement (in arXiv:1505.05245 and arXiv:2007.11150), r²SCAN put the d states of Zn and Cd 1.6 to 3.2 eV too high.", "Energies are from the Fermi level, and states are counted down to −12 eV, or −17 for La 5d, Zn 3d and Si 3p. A shell may have gaps between its marks, so its centre is a mean and needn't be a level. Weight in a distant band can pull a mark far out, and the centre too.", "Densities of states are of both spins, and are converged to about 5%, except beside narrow peaks and in dips. Those at the Fermi level are averaged over about 0.1 eV, so beside a steep edge they take in its tail.", "The rest of the states lies in shells that aren't named, such as most elements' outer s, or in no orbital, as between the atoms. Most metals' empty p shells aren't projected on, so their neighbours' counts and shares take in part of that weight.", "The d shell of La is wide enough to take in part of the neighbours' states, so its weight in the filled states and at the Fermi level can be too high.", "The f shell of La is empty in the free atom, so its count is mixed in from other states, and its weight in the filled states and at the Fermi level depends much on the projection."], "values": {"filled_shells": {"La 5d": {"electrons_per_atom": 2.3, "centre_eV": -2.54, "lower_mark_eV": -7.4, "upper_mark_eV": -0.3}, "La 4f": {"electrons_per_atom": 0.2, "centre_eV": -1.92, "lower_mark_eV": -5.2, "upper_mark_eV": -0.4}, "Cu 3d": {"electrons_per_atom": 9.7, "centre_eV": -3.53, "lower_mark_eV": -4.2, "upper_mark_eV": -2.6}, "Zn 3d": {"electrons_per_atom": 9.9, "centre_eV": -7.87, "lower_mark_eV": -8.3, "upper_mark_eV": -7.5}, "Si 3p": {"electrons_per_atom": 3.3, "centre_eV": -2.79, "lower_mark_eV": -6.0, "upper_mark_eV": -0.9}}, "states_at_the_fermi_level_per_eV_per_atom": 0.38, "mean_states_per_eV_per_atom_in_ranges_from_the_fermi_level": {"−1.5 to 0 eV": 0.48, "−0.3 to 0 eV": 0.34, "0 to 0.3 eV": 0.5, "0 to 1.5 eV": 0.4}, "shares_at_the_fermi_level_percent": {"La 5d": 56, "Si 3p": 19, "Cu 3d": 5, "La 4f": 4, "Zn 3d": 1, "the rest": 15}, "states_at_the_fermi_level_per_eV_per_atom_of_its_element": {"La 5d": 0.79, "La 4f": 0.06, "Cu 3d": 0.1, "Zn 3d": 0.012, "Si 3p": 0.2}}, "structure": {"cell": {"a": 4.2, "b": 4.277, "c": 24.493}, "sites": [["La", "2a", 0, 0, 0], ["La", "4j", 0.5, 0, 0.146], ["Cu", "4j", 0.5, 0, 0.4055], ["Zn", "4i", 0, 0, 0.2501], ["Si", "4i", 0, 0, 0.4505], ["Si", "4j", 0.5, 0, 0.3092]], "relaxed_in": "r²SCAN", "starting_structure": "a calculated one from the Open Quantum Materials Database"}, "ground_state": {"method": "r²SCAN", "program": "our DFT code", "energy_above_hull_meV_per_atom": 25, "magnetic_order": "none"}, "notes_on_the_results": {"notes": ["Within 1.5 eV of the Fermi level the density of states, per eV and atom and averaged over about 0.1 eV, is highest (0.73) at +1.45 eV. Within 1.5 eV of the Fermi level it is lowest (0.14) at +0.80 eV."]}, "run_times": {"this_property": ["Our DFT code, r²SCAN single point with density of states (11 atoms, 9×9×9 k-mesh, 16×16×16 k-mesh for the density of states): 63 s on 16 vCPUs (AMD EPYC)."]}}